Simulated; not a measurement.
{"formula": "As2S3", "space_group": "P2_1/c", "property": "point defect", "of": {"defect": "Ge on As's site", "site": ["As", "4e", 0.3762, 0.179, 0.0129]}, "method": {"name": "r²SCAN+rVV10 supercell at one k-point, searched from several starting structures in PBEsol, corrected for its size, and set against HSE06's band edges", "program": "VASP 6.6.1, with our DFT code for the band edges and the permittivity, and pydefect 0.10.1 for the correction", "known_error": "Twenty donors' levels were 0.15 eV from measured ones on average, but the seven deeper than 0.1 eV were 0.4 off and the worst 1.4, and localised holes were up to 0.8 eV too deep; formation energies were 0.5 eV off for Schottky and Frenkel pairs, nearly all in halides, and a like calculation of neutral oxygen vacancies was 0.8 eV off."}, "notes": ["The remaining notes are on the crystal's structure and ground state.", "The gap in r²SCAN+rVV10 is typically 20 to 30% too narrow, by our tests."], "caution": "Some of these results are doubtful; see the notes after them.", "structure": {"cell": {"a": 4.28, "b": 9.634, "c": 12.196, "beta": 110.07}, "sites": [["As", "4e", 0.0992, 0.3075, 0.2342], ["As", "4e", 0.3762, 0.179, 0.0129], ["S", "4e", 0.0569, 0.7061, 0.1224], ["S", "4e", 0.1672, 0.1028, 0.1517], ["S", "4e", 0.3865, 0.6222, 0.9007]], "relaxed_in": "r²SCAN+rVV10", "starting_structure": "a measured one from the Crystallography Open Database"}, "values": {"host_band_gap_eV": 2.72, "stable_charges": [1, 0, -1], "transition_levels": [{"charges": "+1/0", "above_valence_band_eV": null, "below_conduction_band_eV": null}, {"charges": "0/-1", "above_valence_band_eV": 1.09, "below_conduction_band_eV": 1.63, "kind": "hole localised at the defect"}], "formation_energy_with_fermi_level_at_valence_band_top_eV": {"+1": 0.36, "0": 1.16, "-1": 2.25}, "formation_energy_with_fermi_level_in_mid_gap_eV": 0.89, "growth_for_these_energies": {"favours_the_defect": "most", "chemical_potentials_from_elements_at_0_K_eV": {"Ge": -0.78, "As": -0.12}, "in_equilibrium_with": ["solid As₄S₄ from the Materials Project", "solid GeS₂ from the Materials Project"]}, "unpaired_electrons": {"+1": 0, "0": 1, "-1": 0}}, "ground_state": {"method": "r²SCAN+rVV10", "program": "our DFT code", "energy_above_hull_meV_per_atom": 0, "magnetic_order": "none"}, "notes_on_the_results": {"notes": ["Charges from +1 to −1 were calculated, in a supercell of 60 atoms whose images lie 9.6 Å apart. There, at one mean-value k-point, away from Γ, VASP relaxed eight defect structures with PBEsol, and then, with r²SCAN+rVV10, the best at each charge that the defect held. A relaxation stops, often at its first step in the second functional, once it is predicted to gain under 4 meV more in the first or 8 meV in the second, and that gain is counted. One that runs out of steps may have up to 50 meV left. The size correction (after Kumagai and Oba) uses a static permittivity of 5.7 to 12.7 by axis. Of two sites it is on the one that is lowest at a charge of −1, by 0.07 eV in PBEsol. Its other charges were started only there, and on another site its levels may differ.", "Aligned by the mean electrostatic potential, HSE06's valence-band top lies 0.35 eV below r²SCAN+rVV10's, and its conduction-band bottom 0.29 eV above r²SCAN+rVV10's, whose gap is 2.09 eV with the supercell's settings. Unless it is said below, a deep level stays put while those edges move, so its depth changes by that edge's shift.", "The level (+1/0) isn't settled, since if the localised hole comes out too deep, it comes out too near the valence band. The crossing (+1/−1) doesn't depend on that, and lies 0.95 eV above the valence-band top. At the level (0/−1) the hole is localised on a single Ge (one with 3 S neighbours). Its energy is taken from the orbital that it empties, in the distorted cell with that orbital filled, since r²SCAN would spread it out, and moves with the valence-band top from r²SCAN to HSE06. In our tests holes that spread this far over their neighbours came out 0.2 to 0.3 eV too deep in a cell of the usual size.", "At a charge of −1, it has 3 S at 2.35 to 2.42 Å, where As had 3 S at 2.25 to 2.30 Å. At a charge of +1, it has 4 S at 2.19 to 2.39 Å, where As had 3 S at 2.25 to 2.30 Å, and lies 0.6 Å off the site, and one S atom has moved 0.9 Å towards the defect's site. At a charge of 0 the defect has the localised hole. 42% of its orbital is on one Ge, with 34% in all on three S nearby. The Ge's 3 bonds to S, of 2.35 to 2.42 Å, shorten by between 0.10 and 0.13 Å. The Ge moves 0.33 Å relative to those neighbours.", "The following capture's numbers are only for information, and aren't settled, since the carrier is loosely trapped, and in GaN such a one's emission came out 0.8 eV too low. At a charge of 0 the defect can capture an electron from the conduction-band bottom, which frees 1.63 eV. The atoms then move, by 4.4 amu^½ Å in mass-weighted distance, and give 0.55 eV to phonons, so the emission peaks at 1.08 eV. Of that relaxation, 0.07 eV is the correction for the cell's size, mostly for the ions' polarisation beyond it. The motion and its forces are only those within the cell. By the forces that set off that motion, the phonons' mean energy is 30 meV, and so the Huang–Rhys factor is 18. That makes the band 0.30 eV wide at half its height in the cold, and 0.42 eV at 300 K. The two states' parabolas cross 0.53 eV up, which is the classical barrier to capture without light. Any error in HSE06's gap passes into these energies.", "These numbers aren't settled, and are only for information. Counted from the valence-band top, the runs put the level (+1/0) at 0.80 eV.", "With the Fermi level less than 0.47 eV below the conduction-band bottom its energy is below zero, so it would form until it had pushed the Fermi level back.", "The charge 0 is stable by only 0.14 eV, which is within this method's error, so it may not be stable at all. Only the nearest neighbours are listed, so longer bonds may be left out. HSE06 often makes so wide a gap too narrow, by a few tenths of an eV or, in the widest, by over 2 eV, so levels may lie further from one edge or both than is given, and one just inside the true gap may be missed. The edges' error also passes into the formation energies of charged states, and of those with a shallow or localised carrier."]}, "run_times": {"this_property": ["Our DFT code, r²SCAN single point (20 atoms, 20 k-points): 9 s on 4 vCPUs (AMD EPYC).", "Our DFT code, r²SCAN single point (20 atoms, 84 k-points): 10 s on 16 vCPUs (AMD EPYC).", "Our DFT code, r²SCAN single point with band energies, 4 runs (20 atoms): from 6 s (20 k-points, bands at 37 k-points) to 14 s (20 k-points, bands at 72 k-points) on 16 vCPUs (AMD EPYC), summing to 38 s.", "Our DFT code, HSE06 single point with band energies (20 atoms, 24 k-points, bands at 1 k-point): 3.0 min on 16 vCPUs (AMD EPYC).", "Our DFT code, r²SCAN DFPT Γ-point phonons, permittivity and Born charges with their ground state (20 atoms, 45 k-points, 45-point k-mesh for the density and further k-points of its own for the field's response): 2.1 min on 16 vCPUs (AMD EPYC).", "pydefect, finite-size charge corrections, 14 runs: 2 to 4 s each on 4 vCPUs (AMD EPYC), summing to 38 s.", "Its runs, timed or not, include those on the perfect crystal, and any on an element, but not those behind its hull of competing phases."]}}